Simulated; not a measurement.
{"formula": "BaAgBiS3", "space_group": "P2_1/m", "property": "lattice thermal conductivity", "of": {"temperature_K": 300}, "method": {"name": "the phonons' Boltzmann equation with three-phonon, four-phonon and isotope scattering, and wave-like tunnelling between branches, on forces from r²SCAN+rVV10", "program": "The DFT code, phono3py 4.13 and FourPhonon 1.3, with our own scripts for the force constants", "known_error": "In our test of r²SCAN near 300 K on 7 crystals with such strongly damped phonons, it was typically a factor of 1.4 from the measured value, and mostly too low."}, "notes": ["The crystal is taken as perfectly ordered, and any mixing of its elements on one kind of site, as in a solid solution, would usually lower the conductivity, and greatly if their masses differ widely.", "The conductivity is a mean over directions, for the perfect lattice as it is at 0 K, whether or not that survives to this temperature.", "The force constants were fitted to the forces in 118 randomly displaced supercells, with Born charges found by perturbation theory with r²SCAN.", "The strongest bonds set the cubic forces' share, which says little of a loosely held atom.", "The carriers' medians are weighted by the heat that each mode carries, and that of the free path needn't be the product of the other two. These medians follow whichever modes still carry the heat, so more scattering can raise them.", "Branches are counted from the lowest at each wavevector.", "The phonons' mesh has 735 wavevectors, and a listed mode's share of the heat is that of all its equivalent wavevectors together. The modes nearest Γ also stand for the longer waves that the mesh misses, so their shares, and those of the lowest frequencies, depend on the mesh. The four-phonon rates are sampled at random, so the lifetime and share of a mode that is scattered mostly that way can be far off.", "Tunnelling between branches is in the conductivity, and is left out of the shares of the heat and of the medians.", "An element's sites are numbered in the order in which the structure lists them.", "Wavevectors q are in the reciprocal axes of the conventional cell.", "The vibrations are calculated without spin–orbit coupling, which can shift them with such heavy atoms.", "The remaining notes are on the crystal's structure and ground state.", "r²SCAN+rVV10 puts Cu's and Ag's filled d levels too high, so such a compound's gap is typically 0.6 to 1.1 eV too narrow, and can close.", "With spin–orbit coupling a gap in r²SCAN+rVV10 is usually too narrow, so it needn't be nearer the real one than the gap without."], "caution": "Some of these results are doubtful; see the notes after them.", "structure": {"cell": {"a": 8.448, "b": 4.158, "c": 9.164, "beta": 105.39}, "sites": [["Ag", "2e", 0.0899, 0.25, 0.0905], ["Ba", "2e", 0.2024, 0.25, 0.7476], ["Bi", "2e", 0.6761, 0.25, 0.6563], ["S", "2e", 0.103, 0.25, 0.3761], ["S", "2e", 0.554, 0.25, 0.3436], ["S", "2e", 0.7582, 0.25, 0.9818]], "relaxed_in": "r²SCAN+rVV10", "starting_structure": "a calculated one from the Alexandria database"}, "values": {"conductivity_W_per_m_K": 1.0, "conductivity_by_axis_W_per_m_K": {"a": 0.79, "b": 1.4, "c": 0.89}, "principal_conductivities_W_per_m_K": [0.78, 0.92, 1.4], "isotopically_pure_conductivity_W_per_m_K": 1.0, "conductivity_in_100_nm_grains_W_per_m_K": 0.8, "conductivity_by_axis_within_one_100_nm_grain_W_per_m_K": {"a": 0.6, "b": 1.1, "c": 0.66}, "frequency_below_which_heat_is_carried_in_100_nm_grains_cm-1": {"50%": 35, "90%": 111}, "percent_of_heat_by_the_lowest_three_branches_in_100_nm_grains": 57, "lattice_thermal_diffusivity_mm2_per_s": 0.67, "isochoric_heat_capacity_MJ_per_m3_K": 1.53, "heat_carriers": {"median_free_path_nm": 27, "median_speed_km_per_s": 1.8, "median_lifetime_ps": 11, "percent_of_heat_capacity_that_carries_half_the_heat": 0.4}, "frequency_below_which_heat_is_carried_cm-1": {"50%": 27, "90%": 95}, "percent_of_heat_by_frequency_cm-1": {"0 to 20": 30, "20 to 40": 37, "40 to 60": 13, "60 to 80": 7, "80 to 100": 3, "100 to 120": 4, "120 to 140": 1, "over 140": 5}, "percent_of_heat_by_branch": {"1": 25, "2": 22, "3": 22, "4": 4, "5": 3, "6": 2, "7 to 36": 23}, "modes_that_carry_the_most_heat": [{"branch": 3, "at": "q = (0, 1/15, 0)", "equivalent_wavevectors": 2, "frequency_cm-1": 22, "speed_km_per_s": 4.0, "lifetime_ps": 31, "percent_of_heat": 4.0}, {"branch": 1, "at": "q = (0, 1/15, 0)", "equivalent_wavevectors": 2, "frequency_cm-1": 11, "speed_km_per_s": 2.0, "lifetime_ps": 100, "percent_of_heat": 3.2}, {"branch": 3, "at": "q = (1/7, 0, −1/7)", "equivalent_wavevectors": 2, "frequency_cm-1": 24, "speed_km_per_s": 3.5, "lifetime_ps": 31, "percent_of_heat": 3.2}, {"branch": 2, "at": "q = (1/7, 1/15, 0)", "equivalent_wavevectors": 4, "frequency_cm-1": 16, "speed_km_per_s": 2.0, "lifetime_ps": 55, "percent_of_heat": 3.1}, {"branch": 3, "at": "q = (0, 1/15, 1/7)", "equivalent_wavevectors": 4, "frequency_cm-1": 29, "speed_km_per_s": 3.6, "lifetime_ps": 17, "percent_of_heat": 3.0}, {"branch": 1, "at": "q = (1/7, 0, 0)", "equivalent_wavevectors": 2, "frequency_cm-1": 12, "speed_km_per_s": 2.0, "lifetime_ps": 85, "percent_of_heat": 3.0}, {"branch": 3, "at": "q = (0, 0, 1/7)", "equivalent_wavevectors": 2, "frequency_cm-1": 21, "speed_km_per_s": 3.8, "lifetime_ps": 24, "percent_of_heat": 2.7}, {"branch": 1, "at": "q = (0, 0, 1/7)", "equivalent_wavevectors": 2, "frequency_cm-1": 9, "speed_km_per_s": 1.8, "lifetime_ps": 97, "percent_of_heat": 2.5}], "heat_capacity_weighted_anharmonic_linewidth_percent_of_frequency": 7.8, "cubic_forces_at_classical_thermal_displacements_percent_of_harmonic": 23, "four_phonon_percent_of_heat_carrying_phonons_scattering": 15, "tunnelling_percent_of_conductivity": 22}, "ground_state": {"method": "r²SCAN+rVV10", "program": "dft", "energy_above_hull_meV_per_atom": 22, "magnetic_order": "none"}, "notes_on_the_results": {"notes": ["The direction of the lowest principal value lies 8° from a.", "The conductivity would be 16% higher without four-phonon scattering, and unchanged in the relaxation-time approximation.", "Our own correction for the longest sound waves, which phono3py's mesh samples poorly, gives 13% of the conductivity.", "The grains' walls are taken to scatter every phonon. The conductivity in grains includes 0.23 W/(m K) of tunnelling, which was calculated again with the walls' scattering added to the modes' widths. The values by axis within one grain include tunnelling.", "Tunnelling isn't calculated again for the mean values without four-phonon scattering and with one isotope of each element, but is held at 0.23 W/(m K).", "By the fitted force constants, the lowest optical mode at Γ is 38 cm⁻¹, with 53% of its kinetic energy on Bi and 36% on Ba; and the lowest mode of the waves that double the cell, at q = (1/2, 0, 1/2), is 17 cm⁻¹, with 47% of its kinetic energy on Ag, 33% on Bi and 15% on S (10% on S3). Under 40 cm⁻¹ the fit can be off by tens of cm⁻¹, and can hide a weak instability. A mode can be low because its atoms are heavy, so these shares needn't show which atom is held most loosely.", "At 300 K its phonons are strongly damped. Heat then also shifts their frequencies, which is left out, and can change the value by a third or more.", "A separate calculation of its harmonic spectrum, by frozen waves, found no imaginary mode at its own wavevectors."]}, "run_times": {"this_property": ["Drawing of randomly displaced supercells: 2 s on 4 vCPUs (AMD EPYC).", "r²SCAN+rVV10 single point, 122 runs: from 7 s (48 atoms, 4 k-points) to 32 s (60 atoms, 18 k-points) on 16 vCPUs, summing to 27 min.", "r²SCAN DFPT permittivity and Born charges with their ground state (12 atoms, 72 k-points, further k-points of its own for the field's response): 42 s on 16 vCPUs (AMD EPYC).", "phono3py and FourPhonon, phonon Boltzmann transport with three-phonon scattering and randomly sampled four-phonon processes, after a fit of force constants to given forces (12 atoms, 735 three-phonon q-points): 4.9 min on 16 vCPUs (AMD EPYC).", "Together these used 8.8 vCPU-hours."]}}